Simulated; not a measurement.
{"material": "amorphous La₀.₈Ga₀.₂O₁.₅ on 4H-SiC", "family": "amorphous insulators on GaN and silicon carbide", "design": {"channel": "4H-SiC", "host": "La", "guest": "Ga", "share": 0.2, "nitrogen": 0}, "what": "one cell of amorphous La₀.₈Ga₀.₂O₁.₅", "formula": "Ga8La32O60", "method": "Quenched from the melt with the learned potential PET-MAD, which also gave the vibrations, and relaxed with its cell in r²SCAN (our DFT code). The gap with vibrations is from one snapshot, so its difference from the gap at rest is noisy. A gap is at Γ. It passes over one filled level for every 20 anions, and up to as many empty ones that are spread over fewer than ten atoms. The optical permittivity is from r²SCAN in VASP.", "check_against_measurements": {"summary": "Barriers for holes were compared with 18 photoemission values from three groups, mostly of simple oxides on GaN. A change of insulator within one group's values was 0.63 eV off, against 1.03 eV for predicting no change, but among the metal oxides alone it was hardly better than predicting no change. Barriers for electrons failed the same check (1.6 eV off, no better than no change), and oxynitrides, the interface's own dipole and the other properties are unchecked.", "properties": {"barrier for holes": {"bar": "missed, with an error in a change of 0.63 eV, where 0.5 was allowed and predicting no change gives 1.03", "least_change_taken_as_resolved": "0.65 eV"}}, "failed": {"barrier for electrons": "an error in a change of 1.63 eV, against a bar of 0.50 and 1.60 for predicting no change"}}, "known_limit": "Against 12 measured cases on GaN and SiC, ten of this method's conduction edges were within about 0.8 eV, as often high as low. MgO's was about 3 eV too low, and that of an oxide of Al and Ti 1.5 eV too high. So a change in the barrier for electrons between insulators was no better than predicting none.", "caveats": ["By our own rule, a cell is partly crystallised if its cations' strongest Bragg peak is over half a perfect crystal's. Glassy ones have 0.15 to 0.4 of it, and some lie between.", "The hybrid's gaps of these glasses can miss those of real films by about 2 eV either way. Silica's is 9.9 eV against a measured 8.9 (Afanas'ev and Stesmans, 2000), and MgO's barriers on GaN are 2.3 eV for holes and 0.1 for electrons, against a measured 1.2 and 2.8 (Supardan and colleagues, 2019)."], "quench_ps": 13.8, "partly_crystallised": false, "density_g_cm3": 5.913, "optical_permittivity_zz": 4.075, "gap_ev": {"r2scan": 3.677, "hse06": 4.651, "dielectric_dependent_pbe0": 5.345, "dielectric_dependent_pbe0_with_vibrations": 5.026}, "cations": {"Ga": {"anions_around": 4.0, "median_bond_angstrom": 1.854}, "La": {"anions_around": 6.438, "median_bond_angstrom": 2.46}}, "largest_force_left_ev_angstrom": 0.035, "structure_from_learned_potential": {"lattice_angstrom": [[11.883, 0.0, 0.0], [0.0, 11.883, 0.0], [0.0, 0.0, 11.883]], "sites_fractional": [["Ga", 0.976, 0.0379, 0.4602], ["La", 0.4921, 0.8679, 0.7808], ["Ga", 0.897, 0.8598, 0.2634], ["La", 0.2859, 0.7689, 0.5817], ["La", 0.261, 0.0582, 0.5448], ["O", 0.8788, 0.3847, 0.5396], ["O", 0.5674, 0.7699, 0.1592], ["La", 0.7204, 0.7325, 0.0513], ["O", 0.5706, 0.395, 0.1788], ["O", 0.1351, 0.228, 0.9026], ["O", 0.5841, 0.9504, 0.3608], ["O", 0.2906, 0.2134, 0.6989], ["O", 0.3576, 0.3394, 0.3619], ["La", 0.5515, 0.4471, 0.8739], ["O", 0.3287, 0.8989, 0.4468], ["O", 0.7443, 0.4367, 0.3261], ["O", 0.6868, 0.556, 0.747], ["O", 0.637, 0.3258, 0.5333], ["La", 0.9318, 0.2662, 0.9598], ["O", 0.9813, 0.963, 0.7971], ["La", 0.5494, 0.4348, 0.3657], ["O", 0.1724, 0.4998, 0.5231], ["Ga", 0.5197, 0.0895, 0.3543], ["O", 0.443, 0.1283, 0.4833], ["La", 0.9683, 0.8083, 0.6551], ["O", 0.837, 0.6113, 0.1707], ["La", 0.238, 0.7417, 0.888], ["La", 0.4548, 0.9254, 0.0927], ["O", 0.8732, 0.2655, 0.2101], ["O", 0.3809, 0.6071, 0.5077], ["O", 0.0644, 0.7032, 0.9814], ["O", 0.6141, 0.2765, 0.7912], ["O", 0.2023, 0.1105, 0.3569], ["La", 0.2285, 0.3916, 0.0212], ["O", 0.618, 0.0391, 0.0606], ["La", 0.7577, 0.4303, 0.1318], ["La", 0.0437, 0.174, 0.2267], ["La", 0.2784, 0.5118, 0.6926], ["O", 0.8469, 0.1815, 0.7887], ["O", 0.521, 0.8124, 0.5796], ["La", 0.4939, 0.2447, 0.6353], ["O", 0.4216, 0.3522, 0.9802], ["O", 0.459, 0.439, 0.6976], ["O", 0.8121, 0.8074, 0.378], ["O", 0.7615, 0.7731, 0.634], ["La", 0.0128, 0.5528, 0.8518], ["La", 0.5235, 0.2326, 0.1017], ["La", 0.7716, 0.0804, 0.1637], ["O", 0.416, 0.1127, 0.2326], ["O", 0.6257, 0.6159, 0.4346], ["La", 0.788, 0.2675, 0.4027], ["O", 0.3869, 0.6869, 0.7397], ["O", 0.6224, 0.5619, 0.0191], ["La", 0.9953, 0.899, 0.9892], ["O", 0.0892, 0.9422, 0.5044], ["O", 0.2281, 0.5384, 0.8814], ["O", 0.72, 0.2452, 0.0238], ["O", 0.8296, 0.8873, 0.1225], ["O", 0.4137, 0.7829, 0.9677], ["La", 0.4928, 0.7717, 0.3589], ["La", 0.0561, 0.3428, 0.5255], ["La", 0.5476, 0.6195, 0.6119], ["O", 0.4491, 0.0338, 0.9068], ["O", 0.2155, 0.2604, 0.1727], ["O", 0.1771, 0.7104, 0.4107], ["O", 0.0305, 0.5223, 0.3421], ["Ga", 0.1492, 0.2575, 0.7524], ["La", 0.0412, 0.6064, 0.1554], ["La", 0.6834, 0.9228, 0.5397], ["La", 0.2649, 0.0608, 0.8665], ["O", 0.9556, 0.0897, 0.0635], ["O", 0.4477, 0.5866, 0.2822], ["O", 0.0324, 0.8054, 0.2102], ["O", 0.6069, 0.0264, 0.6982], ["O", 0.0996, 0.3986, 0.7184], ["O", 0.1881, 0.9276, 0.9775], ["O", 0.9513, 0.6461, 0.5448], ["O", 0.0278, 0.4385, 0.0299], ["O", 0.8727, 0.0235, 0.5792], ["La", 0.2749, 0.5256, 0.3466], ["Ga", 0.3046, 0.2109, 0.292], ["Ga", 0.7475, 0.701, 0.772], ["La", 0.1937, 0.8811, 0.3075], ["O", 0.8643, 0.42, 0.8614], ["O", 0.3477, 0.8111, 0.2189], ["O", 0.1353, 0.7038, 0.7124], ["O", 0.931, 0.0088, 0.3107], ["O", 0.2986, 0.9355, 0.7167], ["O", 0.9802, 0.1918, 0.4229], ["La", 0.4394, 0.6235, 0.0996], ["Ga", 0.0734, 0.6093, 0.4653], ["O", 0.6587, 0.7901, 0.8642], ["Ga", 0.9402, 0.0844, 0.7112], ["La", 0.8164, 0.6117, 0.396], ["La", 0.6642, 0.1038, 0.8659], ["La", 0.7748, 0.3712, 0.7006], ["O", 0.6361, 0.1804, 0.2971], ["O", 0.2455, 0.5482, 0.147], ["O", 0.0644, 0.1655, 0.6558], ["O", 0.8918, 0.7093, 0.8249]]}, "structure_after_r2scan": {"lattice_angstrom": [[12.284, 0.119, 0.26], [0.119, 11.354, -0.043], [0.26, -0.043, 12.012]], "sites_fractional": [["Ga", 0.9764, 0.0404, 0.4642], ["La", 0.4885, 0.872, 0.7773], ["Ga", 0.9075, 0.8598, 0.2664], ["La", 0.2829, 0.7726, 0.5894], ["La", 0.258, 0.0751, 0.5398], ["O", 0.8484, 0.3976, 0.5425], ["O", 0.5718, 0.7666, 0.1647], ["La", 0.7181, 0.7538, 0.0369], ["O", 0.577, 0.4277, 0.1779], ["O", 0.1283, 0.2242, 0.8953], ["O", 0.6004, 0.9657, 0.3751], ["O", 0.2783, 0.2384, 0.6901], ["O", 0.3727, 0.3326, 0.2909], ["La", 0.5321, 0.4725, 0.8666], ["O", 0.3305, 0.9026, 0.4512], ["O", 0.7462, 0.4462, 0.3261], ["O", 0.6811, 0.5561, 0.74], ["O", 0.6301, 0.3154, 0.5314], ["La", 0.9375, 0.2571, 0.9617], ["O", 0.9811, 0.959, 0.8012], ["La", 0.5552, 0.4352, 0.3672], ["O", 0.1732, 0.4773, 0.5052], ["Ga", 0.5189, 0.1014, 0.3561], ["O", 0.4324, 0.1493, 0.4772], ["La", 0.9757, 0.8042, 0.659], ["O", 0.8468, 0.6149, 0.1163], ["La", 0.2482, 0.7241, 0.8959], ["La", 0.4592, 0.9212, 0.0878], ["O", 0.8684, 0.2644, 0.2066], ["O", 0.3733, 0.5952, 0.5182], ["O", 0.0699, 0.6962, 0.9829], ["O", 0.6083, 0.2891, 0.8071], ["O", 0.2028, 0.1111, 0.3493], ["La", 0.226, 0.3893, 0.0236], ["O", 0.6433, 0.9878, 0.0444], ["La", 0.7613, 0.4403, 0.1223], ["La", 0.0373, 0.176, 0.2268], ["La", 0.2732, 0.4894, 0.6797], ["O", 0.8405, 0.175, 0.7979], ["O", 0.5288, 0.817, 0.5863], ["La", 0.5023, 0.2309, 0.644], ["O", 0.423, 0.3954, 0.0077], ["O", 0.4526, 0.4312, 0.6937], ["O", 0.8411, 0.7905, 0.3841], ["O", 0.7752, 0.7564, 0.6176], ["La", 0.007, 0.5523, 0.8601], ["La", 0.5173, 0.2589, 0.1166], ["La", 0.7639, 0.0769, 0.1628], ["O", 0.4282, 0.0948, 0.228], ["O", 0.6191, 0.623, 0.4379], ["La", 0.7849, 0.27, 0.4], ["O", 0.3871, 0.6875, 0.7407], ["O", 0.6308, 0.5698, 0.003], ["La", 0.0052, 0.8943, 0.9936], ["O", 0.0916, 0.9468, 0.5042], ["O", 0.2289, 0.5174, 0.8698], ["O", 0.7057, 0.2293, 0.0356], ["O", 0.8393, 0.8824, 0.1322], ["O", 0.4214, 0.7642, 0.9687], ["La", 0.4956, 0.7831, 0.3601], ["La", 0.0268, 0.3592, 0.5368], ["La", 0.537, 0.6118, 0.6108], ["O", 0.4515, 0.046, 0.9133], ["O", 0.2193, 0.2159, 0.1393], ["O", 0.1796, 0.708, 0.416], ["O", 0.0088, 0.5276, 0.3505], ["Ga", 0.1369, 0.2602, 0.748], ["La", 0.0322, 0.6041, 0.161], ["La", 0.6897, 0.9229, 0.5456], ["La", 0.2677, 0.0676, 0.8722], ["O", 0.9599, 0.0851, 0.0713], ["O", 0.4449, 0.5914, 0.2961], ["O", 0.0445, 0.815, 0.2082], ["O", 0.6033, 0.0413, 0.6933], ["O", 0.0804, 0.4065, 0.7204], ["O", 0.1935, 0.9213, 0.9676], ["O", 0.9717, 0.6188, 0.5701], ["O", 0.0309, 0.4244, 0.0377], ["O", 0.875, 0.0207, 0.5848], ["La", 0.2802, 0.5189, 0.3403], ["Ga", 0.3033, 0.1926, 0.2632], ["Ga", 0.7481, 0.7015, 0.7613], ["La", 0.1998, 0.8822, 0.3107], ["O", 0.861, 0.4184, 0.876], ["O", 0.3554, 0.8194, 0.2233], ["O", 0.1407, 0.7104, 0.7186], ["O", 0.9224, 0.0159, 0.3202], ["O", 0.3075, 0.9559, 0.7112], ["O", 0.9795, 0.2009, 0.4258], ["La", 0.4607, 0.6062, 0.1102], ["Ga", 0.0771, 0.6058, 0.4625], ["O", 0.6591, 0.8063, 0.8421], ["Ga", 0.9377, 0.0814, 0.7148], ["La", 0.8142, 0.6033, 0.4439], ["La", 0.6588, 0.0976, 0.8758], ["La", 0.7703, 0.3658, 0.7211], ["O", 0.6237, 0.2022, 0.2921], ["O", 0.2318, 0.5443, 0.1526], ["O", 0.0549, 0.1682, 0.655], ["O", 0.8833, 0.708, 0.822]]}, "run_times": ["r²SCAN and HSE06 on the channel's crystal in our DFT code (8 atoms): 8 s on 16 vCPUs (Intel Xeon).", "melt, quench and vibrations of the glass with PET-MAD, 6 runs (100 atoms): 1,781 to 2,441 s each on 4 vCPUs (AMD EPYC).", "r²SCAN relaxation of the glass in our DFT code, 6 runs (100 atoms): 227 to 1,000 s each on 16 vCPUs (AMD EPYC, Intel Xeon).", "levels of the glass in our DFT code, once with HSE06 and twice with dielectric-dependent PBE0, 6 runs (100 atoms): 299 to 609 s each on 16 vCPUs (AMD EPYC).", "melt and quench of the insulator on the channel with PET-MAD, 10 runs (270 atoms): 786 to 2,167 s each on 16 vCPUs (AMD EPYC, Intel Xeon).", "r²SCAN relaxation of the stack in our DFT code, 10 runs (366 atoms): 319 to 1,070 s each on 16 vCPUs (AMD EPYC, Intel Xeon)."]}